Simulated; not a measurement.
{"formula": "MgGeAs2", "space_group": "I-42d", "property": "point defect", "of": {"defect": "As vacancy"}, "method": {"name": "r²SCAN supercell at one k-point, searched from several starting structures in PBEsol, corrected for its size, and set against HSE06's band edges, with the energies of the states that are stable or nearly so from a larger supercell of 96 atoms", "program": "VASP 6.6.1, with our DFT code for the band edges and the permittivity, and pydefect 0.10.1 for the correction", "known_error": "Seven anion vacancies' levels were 0.6 eV from measured ones on average; formation energies were 0.5 eV off for Schottky and Frenkel pairs, nearly all in halides, and a like calculation of neutral oxygen vacancies was 0.8 eV off; those tests had no larger supercell."}, "notes": ["Charges from +3 to −3 were calculated, in a supercell of 48 atoms whose images lie 10.9 Å apart. There, at one mean-value k-point, away from Γ, VASP relaxed 19 defect structures with PBEsol, and then, with r²SCAN, the best at each charge that the defect held. A relaxation stops, often at its first step in the second functional, once it is predicted to gain under 4 meV more in the first or 8 meV in the second, and that gain is counted. One that runs out of steps may have up to 50 meV left. The size correction (after Kumagai and Oba) uses a static permittivity of 11.9 to 12.5 by axis.", "The remaining notes are on the crystal's structure and ground state.", "The gap in r²SCAN is typically 20 to 30% too narrow, by our tests."], "values": {"host_band_gap_eV": 1.51, "stable_charges": [1, 0, -1], "transition_levels": [{"charges": "+1/0", "above_valence_band_eV": 0.36, "below_conduction_band_eV": 1.15}, {"charges": "0/-1", "above_valence_band_eV": 0.56, "below_conduction_band_eV": 0.95}], "formation_energy_with_fermi_level_at_valence_band_top_eV": {"+3": 2.18, "+2": 2.08, "+1": 1.96, "0": 2.31, "-1": 2.88, "-2": 4.64, "-3": 6.78}, "formation_energy_with_fermi_level_in_mid_gap_eV": 2.12, "growth_for_these_energies": {"favours_the_defect": "most", "chemical_potentials_from_elements_at_0_K_eV": {"As": -0.07}, "in_equilibrium_with": ["the phases into which the crystal would decompose, in its place", "solid GeAs from the Materials Project", "solid Mg₃As₂ from the Materials Project"]}, "unpaired_electrons": {"+1": 0, "0": 1, "-1": 0}, "capture_of_a_carrier": {"charge_before": 0, "captures": "electron", "zero_phonon_line_eV": 0.95, "relaxation_energy_eV": 0.17, "mean_phonon_energy_meV": 23, "huang_rhys_factor": 7.6, "classical_barrier_to_nonradiative_capture_eV": 0.87, "emission_peak_if_radiative_eV": 0.78, "emission_width_at_300_K_eV": 0.23}}, "structure": {"cell": {"a": 5.962, "c": 11.097}, "sites": [["Mg", "4a", 0, 0, 0], ["Ge", "4b", 0, 0, 0.5], ["As", "8d", 0.2752, 0.25, 0.125]], "relaxed_in": "r²SCAN", "starting_structure": "a calculated one from the Materials Project"}, "ground_state": {"method": "r²SCAN", "program": "our DFT code", "energy_above_hull_meV_per_atom": 8, "magnetic_order": "none"}, "notes_on_the_results": {"notes": ["Aligned by the mean electrostatic potential, HSE06's valence-band top lies 0.18 eV below r²SCAN's, and its conduction-band bottom 0.11 eV above r²SCAN's, whose gap is 1.21 eV with the supercell's settings. Unless it is said below, a deep level stays put while those edges move, so its depth changes by that edge's shift.", "With r²SCAN, VASP also relaxed the states that are stable or nearly so in a larger supercell, of 96 atoms whose images lie 13.8 Å apart, and corrected them likewise. That changed their energies by +0.01 eV at +3, +0.03 eV at +2, +0.06 eV at +1, 0.00 eV at 0, −0.06 eV at −1 and −0.04 eV at −2. The results include those changes, while the structures, the relaxation that follows a capture and any other state's energy are the first cell's. Counting from the valence-band top, the first cell alone gave (+1/0) at 0.42 eV; (0/−1) at 0.63 eV.", "At a charge of +1, its 2 nearest Ge (at first 2.44 Å away) move by up to 0.4 Å outwards and 0.4 Å inwards, and its 2 nearest Mg (at first 2.62 Å away) move by up to 0.1 Å outwards and 0.2 Å inwards. At a charge of 0, with one unpaired electron and 57% of the atoms' spin on two Ge and two As, its 2 nearest Ge (at first 2.44 Å away) move about 0.2 Å inwards, and its 2 nearest Mg (at first 2.62 Å away) move by up to 0.4 Å inwards. At a charge of −1, its 2 nearest Ge (at first 2.44 Å away) move about 0.25 Å inwards, and its 2 nearest Mg (at first 2.62 Å away) move by 0.1 to 0.6 Å inwards.", "At a charge of +3 it or the atoms near it can rearrange, but the best such structure that was found misses being stable by 0.22 eV where it comes nearest: its 2 nearest Ge (at first 2.44 Å away) move about 0.55 Å outwards, and its 2 nearest Mg (at first 2.62 Å away) move about 0.4 Å outwards.", "These energies put the crystal 8 meV per atom above its competing phases of other formulas, which is within the functional's error, so it is taken as level with them, which narrows the chemical potentials' range or fixes them.", "At a charge of 0 the defect can capture an electron from the conduction-band bottom, which frees 0.95 eV. The atoms then move, by 2.8 amu^½ Å in mass-weighted distance, and give 0.17 eV to phonons, so the emission peaks at 0.78 eV. Of that relaxation, 0.03 eV is the correction for the cell's size, mostly for the ions' polarisation beyond it. The motion and its forces are only those within the cell. By the forces that set off that motion, the phonons' mean energy is 23 meV, and so the Huang–Rhys factor is 7.6. That makes the band 0.15 eV wide at half its height in the cold, and 0.23 eV at 300 K. The two states' parabolas cross 0.87 eV up, which is the classical barrier to capture without light. Any error in HSE06's gap passes into these energies. Stiff modes rule the phonons' mean energy, so the Huang–Rhys factor is a lower bound. In our tests in GaN, this method's emission peaks were 0.15 to 0.9 eV too low.", "The size correction reaches 1.6 eV in the first supercell, so the energy at a charge of −3 is less sure. The charge 0 is stable by only 0.10 eV, which is within this method's error, so it may not be stable at all."]}, "run_times": {"this_property": ["Our DFT code, r²SCAN single point (8 atoms, 75 k-points): 8 s on 4 vCPUs (AMD EPYC).", "Our DFT code, HSE06 single point with band energies (8 atoms, 75 k-points, bands at 5 k-points): 66 s on 16 vCPUs (AMD EPYC).", "Our DFT code, r²SCAN single point with band energies (8 atoms, 5×5×5 k-mesh, bands at 4 k-points): 11 s on 4 vCPUs (AMD EPYC).", "Our DFT code, r²SCAN DFPT Γ-point phonons, permittivity and Born charges with their ground state (8 atoms, 147 k-points, 8×8×8 k-mesh for the density and further k-points of its own for the field's response): 7.6 min on 4 vCPUs (Intel Xeon Platinum 8259CL).", "pydefect, finite-size charge corrections, 29 runs: 2 to 3 s each on 4 vCPUs (AMD EPYC), summing to 66 s.", "Its runs, timed or not, include those on the perfect crystal, and any on an element, but not those behind its hull of competing phases."]}}